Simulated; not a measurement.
{"formula": "BaGe2O5", "space_group": "Cmce", "property": "surface energy and band edges", "of": {"face": "(1 3 3)", "termination": "2 O (out of Ba2O10), with Ba2O8 (out of Ba2O10) at 1.12 Å and 4 Ge at 1.61 Å beneath it as cut"}, "method": {"name": "r²SCAN on a slab, with HSE06 for the band edges that are marked so", "program": "dft", "known_error": "In our tests on ten faces, ionisation energies were on average 0.4 eV off in HSE06 and 0.8 in r²SCAN, and up to 1.1 and 1.7 too low (MgO), and seven faces' affinities 0.3 and 0.4 eV off on average, and up to 0.9 and 1.2; the surface energy is untested."}, "notes": ["Those differ slightly, which adds to the error of any difference between the runs, and can by itself fail a check.", "The band edges are the crystal's own, and leave out the face's states in the gap.", "The cut isn't flat, but goes round some atoms.", "The cut breaks 19.8 Ba–O (2.79 to 3.10 Å) and 7.4 Ge–O (1.83 to 2.02 Å) bonds per nm², for the two new faces together.", "The slab is bare and stoichiometric. A learned potential (PET-OMat) chose its cut and starting positions, from which r²SCAN relaxed it, with its middle held. A reconstruction may have been missed.", "The remaining notes are on the crystal's structure and ground state.", "The measured crystal that matches it was made under high pressure, and may be only metastable at normal pressure.", "The gap in r²SCAN is typically 20 to 30% too narrow, by our tests."], "caution": "Some of these results are doubtful; see the notes after them.", "structure": {"cell": {"a": 5.546, "b": 9.874, "c": 14.359}, "sites": [["Ba", "8f", 0, 0.1629, 0.0806], ["Ge", "8f", 0, -0.0041, 0.359], ["Ge", "8f", 0, 0.1721, 0.8176], ["O", "8e", 0.25, 0.2536, 0.25], ["O", "8f", 0, -0.0055, 0.2386], ["O", "8f", 0, 0.1676, 0.3989], ["O", "16g", 0.2437, 0.0903, 0.9063]], "relaxed_in": "r²SCAN", "starting_structure": "a measured one from the Crystallography Open Database", "slab": {"atoms": 256, "thickness_A": 19.5, "surface_cell": {"a": 9.67, "b": 17.31, "gamma": 74.5}}}, "values": {"surface_energy_J_per_m2": 0.92, "ionisation_energy_eV": 6.98, "electron_affinity_eV": 4.21, "ionisation_energy_hse06_eV": 7.84, "electron_affinity_hse06_eV": 3.93, "gap_at_face_eV": 2.39, "filled_surface_states_above_valence_top_eV": 0.39, "tensile_surface_stress_averaged_over_directions_N_per_m": 1.0, "outer_atoms_move_out_from_slab_middle_A": {"O": -0.04}}, "ground_state": {"method": "r²SCAN", "program": "dft", "energy_above_hull_meV_per_atom": 29, "magnetic_order": "none"}, "notes_on_the_results": {"notes": ["Relaxing moves O atoms by up to 1.6 Å, so the values are of a face that has rearranged, and may no longer end as it was cut."]}, "run_times": {"this_property": ["The learned potential PET-OMat, first guess at the structure, which DFT may not use (32 atoms): 15 s on 4 vCPUs (AMD EPYC).", "The learned potential PET-OMat, screening and relaxations of candidate slabs, 3 runs: from 12 s (at most 128 atoms) to 8.4 min (at most 128 atoms, 12 faces) on 16 vCPUs, summing to 13 min.", "r²SCAN relaxation in a fixed cell, 4 runs (cell with vacuum): from 8 s (32 atoms, 9 k-points, 5 steps) to 3.3 min (256 atoms, 2 k-points, 6 steps) on 16 vCPUs (AMD EPYC), summing to 5.5 min.", "r²SCAN single point, 4 runs (32 atoms): from 15 s (32 k-points) to 35 s (60 k-points) on 4 vCPUs, summing to 90 s.", "r²SCAN single point, 4 runs (cell with vacuum): from 16 s (64 atoms, 16 k-points) to 3.8 min (256 atoms, 6 k-points) on 16 vCPUs (AMD EPYC), summing to 6.8 min.", "r²SCAN single point with band energies, 2 runs (cell with vacuum): 38 s (64 atoms, 16 k-points, bands at 24 k-points) and 9.8 min (256 atoms, 6 k-points, bands at 14 k-points) on 16 vCPUs (AMD EPYC).", "r²SCAN single point with band energies (32 atoms, 32 k-points, bands at 1 k-point): 18 s on 4 vCPUs (AMD EPYC).", "HSE06 single point (32 atoms, 32 k-points): 29 s on 16 vCPUs (AMD EPYC).", "HSE06 single point (32 atoms, 9 k-points, cell with vacuum): 2.4 min on 16 vCPUs (AMD EPYC).", "HSE06 single point (160 atoms, 2 k-points, cell with vacuum): 4.7 h on 32 vCPUs (AMD EPYC).", "Together these used 162 vCPU-hours.", "These runs were for 2 cuts of its faces together."]}}